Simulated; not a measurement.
{"formula": "Sc2(SO4)3", "space_group": "R-3c", "property": "dielectric response", "method": {"name": "r²SCAN perturbation theory, at 0 K", "program": "dft", "known_error": "In our tests against measurements, in r²SCAN, electronic permittivities under 5, in transition metals' compounds, were typically 10% off (4 crystals)."}, "notes": ["The indices and the reflectance, at normal incidence, hold well below the gap and above the vibrations, and the polarisability is by Clausius and Mossotti's relation. A single permittivity is a mean over directions, and the single index and the reflectance follow from the mean electronic permittivity. The principal indices are listed lowest first, and the birefringence is their spread.", "Tensors have x along a and y in the plane of a and b, and a Born tensor is that of the atom at its site's listed position, with a row for each direction of the field. An element's sites are numbered in the structure's order.", "The listed frequencies are harmonic, at Γ and transverse, with each degenerate set given once, and a negative one is imaginary. Stability away from Γ wasn't calculated.", "The remaining notes are on the crystal's structure and ground state.", "The gap in r²SCAN is typically 20 to 30% too narrow, by our tests."], "caution": "Some of these results are doubtful; see the notes after them.", "structure": {"cell": {"a": 8.791, "c": 22.628}, "sites": [["Sc", "12c", 0, 0, 0.1438], ["S", "18e", 0.2865, 0, 0.25], ["O", "36f", 0.0284, 0.206, 0.9084], ["O", "36f", 0.0286, 0.2055, 0.1974]], "relaxed_in": "r²SCAN", "starting_structure": "a measured one from the Crystallography Open Database"}, "values": {"static_permittivity": null, "electronic_permittivity": 2.62, "ionic_permittivity": null, "refractive_index": 1.62, "principal_refractive_indices": [1.603, 1.626, 1.626], "birefringence": 0.023, "reflectance_below_the_gap": 0.056, "electronic_polarisability_Å3_per_formula_unit": 21.1, "static_permittivity_tensor": null, "electronic_permittivity_tensor": [[2.65, 0, 0], [0, 2.65, 0], [0, 0, 2.57]], "born_charges_e": [{"site": "Sc", "mean": 4.42, "tensor": [[4.48, -0.11, 0], [0.11, 4.48, 0], [0, 0, 4.31]]}, {"site": "S", "mean": 4.34, "tensor": [[4.69, 0, 0], [0, 4.22, -0.32], [0, -1.05, 4.12]]}, {"site": "O1", "mean": -1.88, "tensor": [[-1.29, 0.8, 0.35], [0.86, -3.02, -0.8], [0.54, -1.02, -1.33]]}, {"site": "O2", "mean": -1.77, "tensor": [[-1.32, 0.56, 0.63], [0.58, -1.82, -1.06], [0.53, -0.99, -2.17]]}], "infrared_active_frequencies_cm-1": [75, 109, 128, 143, 158, 184, 197, 230, 271, 305, 309, 415, 439, 593, 600, 612, 652, 669, 1085, 1099, 1111, 1112, 1129, 1260], "permittivity_that_each_adds": null, "other_optical_frequencies_cm-1": [-34, 12, 93, 101, 109, 121, 123, 138, 145, 151, 162, 227, 245, 260, 300, 301, 317, 319, 329, 435, 440, 441, 444, 452, 455, 597, 602, 612, 619, 622, 654, 675, 1086, 1090, 1099, 1102, 1113, 1125, 1127, 1134, 1279, 1283], "highest_polar_longitudinal_frequency_cm-1": 1292}, "ground_state": {"method": "r²SCAN", "program": "dft", "energy_above_hull_meV_per_atom": 0, "magnetic_order": "none"}, "notes_on_the_results": {"notes": ["The static permittivity is too unsure to count as a result. A vibration at Γ is imaginary, at 34i cm⁻¹, so in r²SCAN the crystal would distort, unless zero-point motion or heat holds it. The ions' response holds only at a minimum. Moving the atoms along the vibration at 34i cm⁻¹ would lower the space group to R-3. As calculated, the static permittivity would be 7.40 in the plane of a and b and 7.11 along c, with a mean of 7.30.", "The lowest optical vibration's kinetic energy is 99% O, and the highest one's 60% O and 40% S.", "By site, the lowest vibration's kinetic energy is 66% O1 and 33% O2.", "The structure's symmetry forbids piezoelectricity."]}, "run_times": {"this_property": ["r²SCAN DFPT Γ-point phonons, permittivity and Born charges with their ground state (34 atoms, 25 k-points, further k-points of its own for the field's response): 82 s on 16 vCPUs (AMD EPYC)."]}}